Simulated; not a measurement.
{"material": "amorphous Si₅₁Al₂₈P₂₁ oxide", "family": "silicate glasses and oxynitrides", "design": {"base": "Si", "second": "Al", "second_percent": 28, "third": "P", "third_percent": 21, "fourth": null, "fourth_percent": 0, "nitrogen": 0}, "nominal_atomic_percent": {"Al": 9.44, "O": 66.27, "P": 7.08, "Si": 17.2}, "method": "One cell of this glass, which learned potentials quenched from the melt and DFT then relaxed. One cell's values scatter about the glass's. Springs kept the hot anions from pairing. So fast a quench leaves more disorder than a real glass has, and the composition may really crystallise or unmix. VASP then calculated the cells in r²SCAN+rVV10 at one k-point, without spin. A cell counts as relaxed if no force is over 0.15 eV/Å. A learned potential proposes how the ions follow a strain or a field, and directions in which it slides are pinned. That can leave one cell's modulus a fifth too high. The moduli are Voigt's averages, an upper bound. Neighbours are counted within 1.32 times the cation's usual distance to its three nearest anions, and their means are over the cations. The mean bond length averages each kind of bond's median. The formation energy is from the elements' crystals and molecules, whose runs had their own cutoff and k-meshes, with no correction. The electrons' responses are plain r²SCAN's. The spectrum is of independent electrons on a finer mesh, with the empty bands raised by HSE06's shift. Tauc's line is fitted where α is 30,000 to 200,000 per cm, and no gap is given where it ends well below the cells' lowest transitions. The index is at 633 nm, from ε∞ in a finite field, with that spectrum's dispersion.", "check_against_measurements": {"summary": "Against measurements on dense films and bulk glasses of oxides and oxynitrides, this method's mean error, and its root-mean-square error in a change, were: density 1% low and 5% (45 cases); Young's modulus 18% low and 21% (29 cases); index 1% high and 3% (34 cases); dielectric constant κ 3% low and 37% (76 cases); Tauc gap 13% low and 23% (31 cases, and 1 with no value). Over amorphous materials of all sorts, they were 1% high and 2% for 50 bond lengths, and 1% high and 13% for 53 coordination numbers. No formation energy or thermal conductivity was compared.", "properties": {"density": {"bar": "met", "least_change_taken_as_resolved": "12%"}, "Young's modulus": {"bar": "missed, with an error in a change of 21% (23% among films), against a bar of 11% and 64% for predicting no change", "least_change_taken_as_resolved": "26%"}, "refractive index": {"bar": "missed, with an error in a change of 4.1% among films, against a bar of 3.5% and 19% for predicting no change", "least_change_taken_as_resolved": "7%"}, "dielectric constant κ": {"bar": "missed, with an error in a change of 37% (45% among films), against a bar of 15% and 90% for predicting no change", "least_change_taken_as_resolved": "57%"}, "Tauc gap": {"bar": "missed, with an error in a change of 23%, against a bar of 9% and 39% for predicting no change", "least_change_taken_as_resolved": "26%"}, "mean bond length": {"bar": "missed, with an error in a change of 2.7% among films, against a bar of 2% and 22% for predicting no change", "least_change_taken_as_resolved": "4%"}, "mean coordination number": {"bar": "missed, with an error in a change of 13% (15% among films), against a bar of 10% and 69% for predicting no change", "least_change_taken_as_resolved": "17%"}}}, "atoms_in_the_cell": {"Al": 9, "O": 65, "P": 7, "Si": 17}, "density_g_per_cm3": 2.267, "youngs_modulus_gpa": 46.692, "mean_coordination": 4.0, "mean_bond_length_angstrom": 1.64, "formation_energy_ev_per_atom": -2.834, "static_dielectric_constant": 4.066, "refractive_index": 1.476, "tauc_gap_ev": 7.035, "bulk_modulus_gpa": 26.532, "shear_modulus_gpa": 19.347, "electronic_dielectric_constant": 2.155, "hse06_gap_between_levels_at_gamma_ev": 5.673, "failures": [], "structure_from_the_learned_potential": {"cubic_cell_side_angstrom": 11.326, "positions_angstrom": {"Al": [[3.778, 11.053, 4.566], [8.968, 6.424, 5.141], [5.602, 1.629, 4.254], [4.989, 0.433, 7.226], [8.247, 2.564, 11.312], [1.168, 1.382, 1.341], [0.062, 1.33, 4.282], [11.081, 10.217, 2.64], [0.353, 5.558, 6.006]], "O": [[5.76, 6.567, 7.528], [6.998, 9.698, 3.844], [9.343, 2.196, 7.182], [10.823, 5.612, 10.712], [0.74, 8.907, 5.897], [5.165, 0.406, 5.474], [6.589, 3.704, 7.357], [8.448, 7.612, 4.033], [1.324, 7.697, 10.735], [6.926, 5.626, 5.414], [0.766, 6.731, 1.502], [0.073, 0.734, 2.602], [11.183, 1.826, 8.875], [8.905, 6.943, 6.781], [4.381, 9.783, 3.685], [0.692, 6.728, 7.281], [1.775, 9.126, 8.206], [2.117, 2.64, 2.184], [6.477, 1.259, 2.845], [11.074, 3.897, 6.548], [2.1, 5.171, 11.069], [1.967, 3.175, 9.348], [5.382, 7.782, 2.549], [4.301, 1.1, 10.6], [10.08, 2.334, 4.786], [0.367, 9.458, 1.237], [6.424, 2.195, 0.459], [4.129, 10.457, 7.858], [9.694, 4.104, 8.939], [2.398, 0.252, 0.91], [6.273, 3.055, 4.869], [10.456, 8.826, 7.897], [6.314, 7.408, 9.964], [8.385, 8.414, 11.074], [10.497, 5.821, 4.805], [3.799, 1.407, 3.694], [4.452, 2.202, 7.474], [1.851, 0.679, 9.693], [3.283, 9.97, 10.269], [8.681, 1.854, 9.803], [1.833, 5.197, 5.225], [3.299, 6.376, 3.293], [4.391, 5.591, 5.552], [8.662, 4.054, 5.736], [4.225, 3.67, 0.14], [8.605, 4.239, 11.315], [7.952, 8.582, 8.54], [8.636, 9.432, 5.981], [8.44, 1.383, 1.31], [5.795, 3.02, 9.499], [0.517, 2.126, 11.235], [2.866, 8.338, 1.579], [6.526, 10.938, 0.902], [4.016, 7.99, 8.76], [4.413, 5.581, 9.652], [6.524, 1.161, 7.885], [2.46, 10.761, 5.623], [8.506, 6.333, 9.597], [5.605, 7.959, 5.204], [3.526, 3.798, 3.887], [1.167, 9.88, 3.704], [1.6, 2.195, 4.559], [9.616, 9.989, 3.506], [4.262, 6.184, 0.853], [0.069, 11.32, 5.417]], "P": [[6.985, 0.871, 1.459], [1.113, 2.072, 9.78], [7.858, 7.756, 9.895], [5.833, 2.527, 8.041], [2.694, 2.558, 3.571], [9.885, 3.13, 6.063], [1.092, 10.201, 5.186]], "Si": [[5.648, 8.811, 3.776], [8.996, 8.459, 7.258], [3.192, 5.345, 4.501], [9.709, 2.497, 8.78], [5.061, 2.464, 10.867], [3.704, 5.171, 11.059], [3.941, 7.215, 2.051], [9.395, 5.1, 10.197], [2.98, 0.132, 10.765], [0.869, 6.197, 11.272], [5.622, 6.546, 5.933], [3.275, 9.403, 8.743], [0.6, 8.304, 7.459], [5.124, 6.876, 8.986], [1.338, 8.221, 1.0], [8.487, 9.186, 4.326], [7.034, 4.046, 5.812]]}}, "structure_relaxed_by_dft": {"cubic_cell_side_angstrom": 11.314, "positions_angstrom": {"Al": [[3.769, 11.052, 4.562], [8.932, 6.407, 5.133], [5.602, 1.629, 4.245], [4.975, 0.447, 7.221], [8.249, 2.521, 11.307], [1.165, 1.394, 1.337], [0.062, 1.335, 4.274], [11.062, 10.218, 2.624], [0.344, 5.554, 5.991]], "O": [[5.76, 6.556, 7.517], [6.988, 9.715, 3.849], [9.347, 2.181, 7.166], [10.817, 5.584, 10.689], [0.725, 8.909, 5.894], [5.15, 0.42, 5.469], [6.572, 3.712, 7.348], [8.419, 7.616, 4.045], [1.317, 7.685, 10.71], [6.935, 5.634, 5.4], [0.744, 6.733, 1.492], [0.07, 0.742, 2.594], [11.198, 1.853, 8.854], [8.889, 6.934, 6.774], [4.364, 9.778, 3.682], [0.683, 6.72, 7.269], [1.779, 9.113, 8.196], [2.118, 2.647, 2.175], [6.474, 1.255, 2.841], [11.059, 3.899, 6.541], [2.101, 5.163, 11.071], [2.005, 3.167, 9.353], [5.384, 7.785, 2.544], [4.304, 1.092, 10.585], [10.076, 2.345, 4.775], [0.359, 9.456, 1.222], [6.43, 2.17, 0.452], [4.122, 10.456, 7.853], [9.659, 4.092, 8.916], [2.4, 0.266, 0.92], [6.263, 3.061, 4.857], [10.445, 8.811, 7.903], [6.311, 7.38, 9.957], [8.375, 8.389, 11.073], [10.464, 5.804, 4.797], [3.796, 1.41, 3.68], [4.438, 2.218, 7.475], [1.849, 0.679, 9.689], [3.276, 9.954, 10.267], [8.685, 1.825, 9.791], [1.829, 5.209, 5.216], [3.299, 6.375, 3.28], [4.401, 5.586, 5.533], [8.649, 4.038, 5.743], [4.232, 3.663, 0.154], [8.615, 4.197, 11.312], [7.944, 8.557, 8.546], [8.627, 9.428, 5.989], [8.43, 1.321, 1.301], [5.8, 3.018, 9.492], [0.518, 2.138, 11.216], [2.86, 8.332, 1.565], [6.476, 10.905, 0.917], [4.019, 7.98, 8.752], [4.409, 5.562, 9.635], [6.516, 1.175, 7.874], [2.454, 10.736, 5.614], [8.493, 6.315, 9.599], [5.598, 7.966, 5.199], [3.518, 3.796, 3.886], [1.149, 9.875, 3.698], [1.602, 2.189, 4.546], [9.611, 9.986, 3.511], [4.268, 6.184, 0.845], [0.071, 0.005, 5.416]], "P": [[6.968, 0.839, 1.461], [1.13, 2.078, 9.77], [7.847, 7.734, 9.895], [5.822, 2.537, 8.035], [2.693, 2.557, 3.561], [9.878, 3.128, 6.056], [1.082, 10.194, 5.179]], "Si": [[5.642, 8.82, 3.769], [8.984, 8.447, 7.263], [3.19, 5.346, 4.492], [9.704, 2.481, 8.766], [5.065, 2.457, 10.858], [3.706, 5.16, 11.049], [3.944, 7.216, 2.042], [9.38, 5.078, 10.189], [2.982, 0.131, 10.761], [0.864, 6.184, 11.255], [5.624, 6.549, 5.921], [3.276, 9.394, 8.738], [0.6, 8.296, 7.453], [5.12, 6.86, 8.975], [1.331, 8.217, 0.986], [8.474, 9.191, 4.333], [7.025, 4.049, 5.804]]}}, "run_times": ["melt and quench on the learned potential PET-MAD-S 1.6 (with VASP's single points, to correct its pressure), 6 runs (98 to 103 atoms): 3,408 to 11,735 s each on 4 vCPUs (AMD EPYC, Intel Xeon).", "r²SCAN+rVV10 relaxation in VASP, 6 runs (98 to 103 atoms): 200 to 334 s each on 16 vCPUs (AMD EPYC, Intel Xeon).", "r²SCAN response to a field in VASP, 4 runs (98 atoms): 1,182 to 1,738 s each on 16 vCPUs (AMD EPYC).", "r²SCAN+rVV10 force constants in VASP, 4 runs (98 atoms): 383 to 642 s each on 16 vCPUs (AMD EPYC, Intel Xeon).", "r²SCAN+rVV10 elastic constants in VASP, 6 runs (98 to 103 atoms): 788 to 1,083 s each on 16 vCPUs (AMD EPYC, Intel Xeon).", "HSE06 levels in VASP, 4 runs (98 atoms): 112 to 243 s each on 16 vCPUs (AMD EPYC).", "r²SCAN optical spectrum in VASP, 4 runs (98 atoms): 365 to 950 s each on 16 vCPUs (AMD EPYC).", "r²SCAN response to a field in VASP (again, by damped steps, as the Born charges had missed their sum rule) (98 atoms): 2,450 s on 16 vCPUs (AMD EPYC)."]}